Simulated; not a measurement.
{"formula": "GeSeF", "space_group": "C2/m", "property": "refractive index and optical absorption", "method": {"name": "r²SCAN+rVV10 by independent particles, moved to HSE06's gap, without excitons, local fields, phonons or spin–orbit coupling", "program": "dft", "known_error": "In our tests on 54 crystals with direct gaps over 1.2 eV, it missed the refractive index measured below the gap by 3% on average, while Abbe numbers were about a quarter too high, and absorption near the edge was often only half the measured."}, "notes": ["Local fields would lower the index and the absorption most for light polarised perpendicular to its chains.", "The onsets share the error of HSE06's gap. In our tests on 150 semiconductors to which it gave 1 to 4 eV, HSE06 missed the measured gap by 0.3 eV on average, and was up to about 1 eV too narrow in ionic ones.", "Coordinates of k are in the reciprocal axes of the conventional cell.", "The remaining notes are on the crystal's structure and ground state.", "The gap in r²SCAN+rVV10 is typically 20 to 30% too narrow, by our tests."], "caution": "Some of these results are doubtful; see the notes after them.", "structure": {"cell": {"a": 14.712, "b": 3.599, "c": 5.435, "beta": 107.79}, "sites": [["Ge", "4i", 0.0827, 0, 0.4967], ["Se", "4i", 0.3698, 0, 0.7125], ["F", "4i", 0.1483, 0, 0.8248]], "relaxed_in": "r²SCAN+rVV10", "starting_structure": "a calculated one from the Alexandria database"}, "values": {"refractive_index_at_long_wavelengths": 2.18, "electronic_permittivity": 4.82, "refractive_index_at_589_nm": 2.3, "refractive_index_at_589_nm_by_polarisation": {"at 43° from c": 1.86, "at 26° from a": 2.44, "along b": 2.58}, "birefringence_at_long_wavelengths": 0.615, "birefringence_at_589_nm": 0.721, "abbe_number": null, "onset_of_direct_absorption_at_1_per_μm_eV": 3.0, "onset_above_band_gap_eV": 0.55, "onset_of_direct_absorption_at_10_per_μm_eV": 4.11, "direct_absorption_at_589_nm_per_μm": 0, "efficiency_of_an_ideal_solar_cell_0.5_μm_thick_by_direct_absorption_percent": 3.7}, "ground_state": {"method": "r²SCAN+rVV10", "program": "dft", "energy_above_hull_meV_per_atom": 88, "magnetic_order": "none"}, "notes_on_the_results": {"notes": ["Every transition is moved up by 0.66 eV, which makes the least direct gap 2.94 eV, as in HSE06. The band gap in HSE06 is 2.45 eV, and without phonons nothing is absorbed between the two.", "The transition across r²SCAN+rVV10's least direct gap, at a point near k = (0.97, 0.48, −0.5), is weak: its Kane energy 2|p|²/m is 0.16 eV, as a mean over polarisations. The first transition at that point whose mean Kane energy is 1 eV or more lies 1.69 eV higher.", "Some polarisation reaches 1 per μm at 2.96 eV, and at 3.26 eV all of them do, a spread of 0.30 eV. The first polarisation lies perpendicular to the bc plane and the last along b, 90° apart.", "Up to 10 eV, the mean ε₂, smoothed by 0.1 eV, has peaks of 1.2 at 3.4 eV, 10 at 5.6 eV and 4.4 at 8.3 eV.", "The mean index rises by 0.1036 from 656 to 486 nm, for an Abbe number of 12.5, which doesn't count, since with phonons the crystal would absorb some of that light across its indirect gap.", "The mean indices, the absorption, its onsets and the efficiency are from n and k averaged over the three principal polarisations, whose permittivities are the eigenvalues of the complex tensor. The electronic permittivity is the mean of those eigenvalues in the static limit, and so needn't be the mean index squared.", "Sunlight (AM1.5G) offers 6.9 mA/cm² above the band gap of 2.45 eV, of which a film 500 nm thick on a mirror, with no reflection at its front, absorbs 1.9 by direct transitions. With only the radiative loss of a perfect absorber with that gap, a film's efficiency would be 3.7%. With so indirect a gap a real film also absorbs with a phonon's help, as silicon does, and could be far more efficient."]}, "run_times": {"this_property": ["HSE06 single point with band energies (6 atoms, 100 k-points, bands at 8 k-points): 21 s on 16 vCPUs (AMD EPYC).", "r²SCAN+rVV10 single point with independent-particle optics, 2 runs (6 atoms, 135 k-points): 16 s (1 k-point for the optics, 11 empty bands) and 5.7 min (27 empty bands, k·p interpolation between the k-points) on 4 vCPUs (AMD EPYC).", "Together these used 29 vCPU-minutes."]}}